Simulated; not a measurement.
{"formula": "Sc4AgAl3", "space_group": "Pmmm", "property": "orbital make-up of the electronic states", "method": {"name": "r²SCAN, with Löwdin's projections of the states", "program": "our DFT code", "known_error": "In our tests on 61 crystals, our DFT code and VASP agreed within 0.05 eV on a centre and 1 point on a share nine times in ten, but another choice of orbitals often changes a share by 10 to 60% of itself, and typically moves a centre by 0.1 eV, or by 0.3 for an early metal's d and 0.7 for a metal's p."}, "notes": ["Our DFT code projects the states on free atoms' orbitals, made orthogonal by Löwdin's method, and our own script averages over energy, so counts and shares are approximate.", "A shell's centre is the mean energy of the middle 80% of its filled states, over all its element's atoms, and its marks are the means around their 10% and 90% points. Its count includes its share of the bonds, so a formally empty shell has one too.", "Energies are from the Fermi level, and states are counted down to −12 eV, or −17 for Sc 3d and Al 3p. A shell may have gaps between its marks, so its centre is a mean and needn't be a level. Weight in a distant band can pull a mark far out, and the centre too.", "Densities of states are of both spins, and are converged to about 5%, except beside narrow peaks and in dips. Those at the Fermi level are averaged over about 0.1 eV, so beside a steep edge they take in its tail.", "The rest of the states lies in shells that aren't named, such as most elements' outer s, or in no orbital, as between the atoms. Most metals' empty p shells aren't projected on, so their neighbours' counts and shares take in part of that weight.", "The d shell of Sc is wide enough to take in part of the neighbours' states, so its weight in the filled states and at the Fermi level can be too high."], "values": {"filled_shells": {"Sc 3d": {"electrons_per_atom": 1.9, "centre_eV": -1.82, "lower_mark_eV": -4.9, "upper_mark_eV": -0.3}, "Ag 4d": {"electrons_per_atom": 9.7, "centre_eV": -5.37, "lower_mark_eV": -5.8, "upper_mark_eV": -4.7}, "Al 3p": {"electrons_per_atom": 2.5, "centre_eV": -2.58, "lower_mark_eV": -5.6, "upper_mark_eV": -0.8}}, "states_at_the_fermi_level_per_eV_per_atom": 0.66, "mean_states_per_eV_per_atom_in_ranges_from_the_fermi_level": {"−1.5 to 0 eV": 0.54, "−0.3 to 0 eV": 0.5, "0 to 0.3 eV": 0.72, "0 to 1.5 eV": 1.07}, "shares_at_the_fermi_level_percent": {"Sc 3d": 73, "Al 3p": 14, "Ag 4d": 4, "the rest": 9}, "states_at_the_fermi_level_per_eV_per_atom_of_its_element": {"Sc 3d": 0.96, "Ag 4d": 0.18, "Al 3p": 0.24}}, "structure": {"cell": {"a": 3.405, "b": 4.783, "c": 9.588}, "sites": [["Sc", "1a", 0, 0, 0], ["Sc", "1c", 0, 0, 0.5], ["Sc", "2r", 0, 0.5, 0.2508], ["Ag", "1f", 0.5, 0.5, 0], ["Al", "1h", 0.5, 0.5, 0.5], ["Al", "2s", 0.5, 0, 0.2508]], "relaxed_in": "r²SCAN", "starting_structure": "a calculated one from the Alexandria database"}, "ground_state": {"method": "r²SCAN", "program": "our DFT code", "energy_above_hull_meV_per_atom": 10, "magnetic_order": "none"}, "notes_on_the_results": {"notes": ["Within 1.5 eV of the Fermi level the density of states, per eV and atom and averaged over about 0.1 eV, is highest (1.43) at +1.40 eV. Within 1.5 eV of the Fermi level it is lowest (0.43) at −0.90 eV."]}, "run_times": {"this_property": ["Our DFT code, r²SCAN single point with density of states (8 atoms, 320 k-points, 1,862-point k-mesh for the density of states): 20 s on 16 vCPUs (AMD EPYC)."]}}